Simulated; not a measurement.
{"what": "The passage of one Cu atom through monolayer 1H-MoSe₂ with O in place of one Se of the upper face.", "series": ["Metals through monolayer 1H-MoSe₂ with O in place of one Se of the upper face (the metal changes)", "Cu through openings in monolayer 1H-MoSe₂ (the opening changes)", "Cu through sheets with O in place of one chalcogen of the upper face (the sheet changes)"], "method": "Plane-wave PAW DFT in our DFT code, with a smooth cutoff about 540 eV, Gaussian smearing of 0.01 eV, a dipole correction and a search for lower electronic states at each minimum and top. Structures, and every value that names no other method, are from r²SCAN+rVV10 on Γ alone, at its own lattice constant. The values of HSE06+rVV10, rev-vdW-DF2, RPBE are single points at those structures, and not their own minima or saddles. HSE06's rVV10 has our DFT code's own fitted damping. RPBE has no dispersion. Each value under energies includes the change that r²SCAN+rVV10 gave on a Γ-centred 3×3 k-mesh. The periodic cell is neutral, with one guest, and the sheet free-standing, with no substrate, metal film or field. Energies are static, with no zero-point or thermal terms, and with collinear spin and no spin–orbit coupling.", "search": "The learned potential PET-MAD-S 1.6 proposed the structures: it dropped the atom on up to ten spots of each face (or of one, where they're alike) and put it at 16 random places in the sheet, all within 2.5 Å of the defect's middle, and relaxed 14 ways through, of which 1 had its minima relaxed in DFT. The minima and tops given here were then relaxed in r²SCAN+rVV10, with every atom free and the cell fixed, the tops by a climbing elastic band. The atom was also dropped into the widest channel in r²SCAN+rVV10 itself. The path is the lowest over all those hops, which may be joined through copies by symmetry. Hops that looked far lower than the highest weren't climbed. No path was tried on which the atom stays behind in place of one of the sheet's, so a lower route may exist. The landings and the path were chosen on the coarser k-mesh. In choosing the deepest minimum, one more within 0.15 eV of the lowest was also compared on the finer one.", "lab_check": "The barriers are unchecked, as we found no measured one for a metal's passage through a known opening. Against related measurements, mostly on supported sheets or bulk crystals, r²SCAN+rVV10 missed two of our marks. Taking a top under the free atom's energy plus 0.3 eV as passable, it gave 4 of 5 reported outcomes (3 of them inferred with DFT's help), but not the only one that was blocked, Au at bilayer silica. For K on graphene it gave a binding 46% (0.46 eV) stronger, and a height just over 7% lower, than those on graphite, against marks of 25% and 7%. It met our marks on 6 bond lengths in graphene's holes (1.2% off on average; 4 are EXAFS fits of N-doped carbon powders) and on adatoms' sites and magnetism (5 of 6 right, but not Co's site).", "known_errors": "The search can miss a lower path or minimum. A second one, with other random starts and twice the effort, moved 5 of 58 random cases' barriers by over 0.1 eV: one down by 0.4 eV (53%), and four up by 8 to 14%. Another learned potential led DFT to a barrier over 0.1 eV lower in 2 of 27 (by 4 to 5%), and to such a deeper minimum in 1 of 28 (by 7% of its binding). Cells about twice as large moved 10 barriers by 0.05 eV on average (1.5% of their mean, but 45% of the smallest), and their binding energies by up to 7%, though the cases that depend most on the k-mesh weren't among them. In 4 cases VASP, on the same structures, differed by up to 0.02 eV in the barrier (at most 8%) and up to 0.13 eV in the binding energy (29% of that one).", "definitions": "A minimum counts if the guest has pulled none of the sheet's atoms from its place and lies within 3.3 Å of the defect's axis, or else only where no other was found. A landing is the lowest such one that an atom dropped from that side relaxed into, which can lie within the sheet, or at which the proposed paths stopped at over 2.2 Å from the middle on that side, if the way from there has the same top. A barrier is the path's top over that landing, so it leaves out the energy to get away again afterwards. The binding energy is the free atom's and the empty sheet's, less that of the deepest minimum that counts, which needn't lie on the path. A height is over the sheet's middle plane, as that lies about the atom. The solid metal is fcc Cu.", "empty_sheet": {"cell": "Mo27Se53O1", "unstrained_lattice_constant_A": 3.304, "faces_are_alike": false, "widest_straight_channel_radius_to_the_nuclei_A": 1.83, "cell_moment_muB": {"r²SCAN+rVV10": 0.0, "HSE06+rVV10": 0.0, "rev-vdW-DF2": 0.0, "RPBE": 0.0}, "highest_filled_and_lowest_empty_level_from_the_upper_vacuum_eV": {"r²SCAN+rVV10": [-5.63, -4.09], "HSE06+rVV10": [-5.86, -3.95]}, "about": "This is the lowest form that was found from starts near the plain cut. One whose atoms have hopped to other sites could be lower.", "largest_move_as_the_opening_relaxed_A": 0.25}, "free_atom_moment_muB": {"r²SCAN+rVV10": 1.0, "HSE06+rVV10": 1.0, "rev-vdW-DF2": 1.0, "RPBE": 1.0}, "energies": {"barrier_from_above_eV": {"r²SCAN+rVV10": 1.8, "HSE06+rVV10": 1.78, "rev-vdW-DF2": 1.96, "RPBE": 2.17}, "barrier_from_below_eV": {"r²SCAN+rVV10": 1.8, "HSE06+rVV10": 1.8, "rev-vdW-DF2": 1.91, "RPBE": 2.21}, "binding_energy_eV": {"r²SCAN+rVV10": 1.63, "HSE06+rVV10": 1.29, "rev-vdW-DF2": 1.2, "RPBE": 0.67}, "top_over_the_free_atom_eV": {"r²SCAN+rVV10": 0.17, "HSE06+rVV10": 0.51, "rev-vdW-DF2": 0.71, "RPBE": 1.54}, "deepest_minimum_over_the_solid_metal_eV": {"r²SCAN+rVV10": 2.5}, "top_over_the_solid_metal_eV": {"r²SCAN+rVV10": 4.31}, "deepest_minimum_over_an_adatom_on_the_perfect_sheet_eV": {"r²SCAN+rVV10": -0.01, "HSE06+rVV10": -0.03, "rev-vdW-DF2": 0.02, "RPBE": 0.01}, "top_over_an_adatom_on_the_perfect_sheet_eV": {"r²SCAN+rVV10": 1.79, "HSE06+rVV10": 1.77, "rev-vdW-DF2": 1.93, "RPBE": 2.22}}, "agreement": {"barrier_from_above": "The 4 functionals span 0.39 eV (22% of r²SCAN+rVV10's value), and agree on the sign.", "binding_energy": "The 4 functionals span 0.96 eV (59% of r²SCAN+rVV10's value), and agree on the sign.", "top_over_the_free_atom": "The 4 functionals span 1.37 eV (806% of r²SCAN+rVV10's value), and agree on the sign."}, "rates": {"about": "log₁₀ of the passages a second of an atom at the upper landing, by Arrhenius's law with an assumed, and not calculated, attempt frequency of 10¹³ per second. It leaves out getting away on the far side, and the atom's leaving by easier ways.", "at_100_C": {"r²SCAN+rVV10": -11.3, "HSE06+rVV10": -11.0, "rev-vdW-DF2": -13.5, "RPBE": -16.3, "spread_in_decades": 5.3}, "at_400_C": {"r²SCAN+rVV10": -0.5, "HSE06+rVV10": -0.3, "rev-vdW-DF2": -1.7, "RPBE": -3.2, "spread_in_decades": 2.9}}, "landing_from_above": {"height_A": 2.63, "nearest_neighbours_A": {"O": [2.01], "Se": [2.41, 2.41], "Mo": [2.71]}, "guest_hirshfeld_moment_muB": 0.31, "guest_bader_charge_e": 0.41, "largest_move_of_a_sheet_atom_A": 0.08, "cell_moment_muB": {"r²SCAN+rVV10": 1.0, "HSE06+rVV10": 1.0, "rev-vdW-DF2": 1.0, "RPBE": 1.0}, "highest_filled_and_lowest_empty_level_from_the_upper_vacuum_eV": {"r²SCAN+rVV10": [-4.35, -4.06], "HSE06+rVV10": [-4.42, -3.86]}}, "landing_from_below": {"height_A": -2.87, "nearest_neighbours_A": {"Se": [2.32, 2.33, 2.33], "Mo": [2.86]}, "guest_hirshfeld_moment_muB": 0.23, "guest_bader_charge_e": 0.34, "largest_move_of_a_sheet_atom_A": 0.15, "cell_moment_muB": {"r²SCAN+rVV10": 1.0, "HSE06+rVV10": 1.0, "rev-vdW-DF2": 1.0, "RPBE": 1.0}, "highest_filled_and_lowest_empty_level_from_the_upper_vacuum_eV": {"r²SCAN+rVV10": [-4.42, -4.09], "HSE06+rVV10": [-4.62, -3.96]}}, "top_of_the_path": {"height_A": -0.04, "nearest_neighbours_A": {"Mo": [2.3, 2.3, 2.33], "Se": [2.48, 2.52, 2.52, 2.54, 2.55, 2.55]}, "guest_hirshfeld_moment_muB": 0.12, "guest_bader_charge_e": 0.16, "largest_move_of_a_sheet_atom_A": 0.41, "cell_moment_muB": {"r²SCAN+rVV10": 1.0, "HSE06+rVV10": 1.0, "rev-vdW-DF2": 1.0, "RPBE": 1.0}, "highest_filled_and_lowest_empty_level_from_the_upper_vacuum_eV": {"r²SCAN+rVV10": [-4.94, -4.52], "HSE06+rVV10": [-5.39, -4.32]}, "energy_of_bending_the_sheet_alone_eV": 2.58}, "path": {"about": "From above to below, in r²SCAN+rVV10, without the finer mesh. Energies count from the landing from above, and the images' include the smearing's entropy.", "steps": [{"minimum_eV": 0.0, "height_A": 2.63, "nearest_neighbours_A": {"O": [2.01], "Se": [2.41, 2.41], "Mo": [2.71]}}, {"hop": "not climbed, as it looked far lower than the highest"}, {"minimum_eV": 0.22, "height_A": 3.13, "nearest_neighbours_A": {"Se": [2.39, 2.42, 2.42]}}, {"hop": "climbed", "top_eV": 1.8, "images_height_A": [3.13, 2.32, 1.4, 0.81, -0.04, -0.87, -1.54, -2.32, -3.12], "images_eV": [0.22, 0.61, 0.61, 0.85, 1.8, 1.01, 0.66, 0.6, 0.22], "images_cell_moment_muB": [1.0, 1.0, 1.0, 1.0, 1.0, 1.0, 1.0, 1.0, 1.0]}, {"minimum_eV": 0.22, "height_A": -3.12, "nearest_neighbours_A": {"Se": [2.41, 2.42, 2.42]}}, {"hop": "not climbed, as it looked far lower than the highest"}, {"minimum_eV": -0.01, "height_A": -2.87, "nearest_neighbours_A": {"Se": [2.32, 2.33, 2.33], "Mo": [2.86]}}], "crosses_this_far_from_the_axis_A": 3.8, "higher_paths_tops_eV": [2.15]}, "structures": {"about": "Cartesian positions in Å, from r²SCAN+rVV10, of the guest and of 24 of the sheet's atoms about its way.", "cell": [[14.866, 8.583, 0.0], [-14.866, 8.583, 0.0], [0.0, 0.0, 17.0]], "empty": ["Mo 3.28 -1.89 -0.03", "Se 4.92 -2.84 1.66", "Mo 1.55 0.89 -0.09", "Se 3.20 0.01 1.62", "Se 3.30 0.01 -1.68", "Mo -1.55 0.89 -0.10", "O 0.00 0.00 0.93", "Se 0.00 0.00 -1.90", "Se -1.61 2.77 1.62", "Se 1.61 2.77 1.62", "Se -3.28 -5.70 1.67", "Mo -1.63 -4.75 0.00", "Se 0.00 -5.70 1.67", "Se 0.00 -5.73 -1.65", "Mo -3.28 -1.90 -0.03", "Se -1.59 -2.78 1.62", "Se -1.64 -2.86 -1.68", "Mo 1.63 -4.75 0.00", "Mo 0.00 -1.78 -0.10", "Se 1.59 -2.78 1.62", "Se 1.64 -2.86 -1.68", "Se -4.92 -2.84 1.66", "Se -3.20 0.01 1.62", "Se -3.30 0.01 -1.68"], "landing_from_above": ["Cu 0.00 -1.25 2.55", "Mo 3.29 -1.89 -0.02", "Se 4.93 -2.84 1.66", "Mo 1.56 0.91 -0.09", "Se 3.21 0.02 1.63", "Se 3.30 0.01 -1.68", "Mo -1.56 0.91 -0.09", "O 0.00 0.03 1.00", "Se 0.00 0.00 -1.87", "Se -1.61 2.78 1.62", "Se 1.61 2.78 1.62", "Se -3.29 -5.70 1.67", "Mo -1.63 -4.77 0.00", "Se 0.00 -5.72 1.68", "Se 0.00 -5.74 -1.65", "Mo -3.29 -1.89 -0.02", "Se -1.64 -2.78 1.68", "Se -1.64 -2.87 -1.67", "Mo 1.63 -4.77 0.00", "Mo 0.00 -1.79 -0.10", "Se 1.64 -2.78 1.68", "Se 1.64 -2.87 -1.67", "Se -4.93 -2.84 1.66", "Se -3.21 0.02 1.63", "Se -3.30 0.01 -1.68"], "landing_from_below": ["Cu 0.00 -1.98 -3.00", "Mo 3.30 -1.87 -0.04", "Se 4.91 -2.83 1.66", "Mo 1.57 0.91 -0.11", "Se 3.20 0.01 1.61", "Se 3.32 0.03 -1.70", "Mo -1.57 0.91 -0.11", "O 0.00 0.00 0.86", "Se 0.00 0.11 -2.00", "Se -1.61 2.76 1.62", "Se 1.61 2.76 1.62", "Se -3.28 -5.70 1.68", "Mo -1.63 -4.78 -0.01", "Se 0.00 -5.71 1.67", "Se 0.00 -5.76 -1.66", "Mo -3.30 -1.87 -0.04", "Se -1.58 -2.78 1.57", "Se -1.72 -2.91 -1.74", "Mo 1.63 -4.78 -0.01", "Mo 0.00 -1.79 -0.15", "Se 1.58 -2.78 1.57", "Se 1.72 -2.91 -1.74", "Se -4.91 -2.83 1.66", "Se -3.20 0.01 1.61", "Se -3.32 0.03 -1.70"], "top_of_the_path": ["Cu 0.00 -3.80 -0.06", "Mo 3.33 -1.87 -0.02", "Se 4.94 -2.87 1.66", "Mo 1.56 0.99 -0.11", "Se 3.19 0.04 1.61", "Se 3.30 0.03 -1.69", "Mo -1.56 0.99 -0.11", "O 0.00 0.20 0.97", "Se 0.00 0.17 -1.95", "Se -1.61 2.83 1.62", "Se 1.61 2.83 1.62", "Se -3.46 -5.80 1.78", "Mo -2.01 -4.92 0.01", "Se 0.00 -5.72 1.62", "Se 0.00 -5.75 -1.60", "Mo -3.33 -1.87 -0.02", "Se -1.65 -2.76 1.60", "Se -1.69 -2.83 -1.65", "Mo 2.01 -4.92 0.01", "Mo 0.00 -1.47 -0.11", "Se 1.65 -2.76 1.60", "Se 1.69 -2.83 -1.65", "Se -4.94 -2.87 1.66", "Se -3.19 0.04 1.61", "Se -3.30 0.03 -1.69"]}, "notes_on_the_results": {"doubts": ["The path crosses the sheet about 3.8 Å from the defect's middle, and so beside the opening."]}, "run_times": ["relaxation with r²SCAN+rVV10 in our DFT code (3 atoms): 7 s on 8 vCPUs (AMD EPYC).", "starting structures, relaxed by the learned potential PET-MAD-S 1.6 (81 atoms): 52 s on 4 vCPUs (AMD EPYC).", "r²SCAN+rVV10 relaxations in our DFT code, with searches for lower electronic states, 16 runs (81 to 82 atoms): 155 to 453 s each on 16 vCPUs (AMD EPYC).", "a search for resting places and paths, by the learned potential PET-MAD-S 1.6 (82 atoms): 1,062 s on 8 vCPUs (Intel Xeon).", "r²SCAN+rVV10 climbing elastic band in our DFT code, with a search for lower electronic states at its top, 2 runs (82 atoms): 1,896 to 2,527 s each on 16 vCPUs (AMD EPYC).", "single points in our DFT code, with searches for lower electronic states, by r²SCAN+rVV10, rev-vdW-DF2, RPBE, 6 runs (1 to 82 atoms): 39 to 1,597 s each on 16 vCPUs (AMD EPYC).", "HSE06+rVV10 single point in our DFT code, started from r²SCAN+rVV10's, with searches for lower electronic states, 5 runs (1 to 82 atoms): 24 to 56 s each on one H200.", "single points in our DFT code, with searches for lower electronic states, by r²SCAN+rVV10 (81 atoms): 322 s on 16 vCPUs (AMD EPYC).", "r²SCAN+rVV10 relaxation of the solid metal in our DFT code (1 atoms): 9 s on 8 vCPUs (AMD EPYC)."]}